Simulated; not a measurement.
{"formula": "ZrSiO4", "space_group": "I4_1/amd", "property": "a dopant's or impurity's charge states, levels and formation energy", "of": {"defect": "Co on Zr's site"}, "series": ["Guests on Zr's site in ZrSiO4 (I4_1/amd)", "Co on Zr's site in different crystals"], "results": {"r²SCAN": {"method": {"name": "r²SCAN supercell at one k-point, searched from several starting structures in PBEsol, with more supplied afterwards, corrected for its size, and set against HSE06's band edges", "program": "VASP 6.6.1 for the supercells and the alignment of the band edges, and our DFT code for the host's permittivities, gap in HSE06 and competing phases, with our own scripts for the search, the relaxations and the size correction", "known_error": "As it's run here, against 45 measured levels of 3d metals on a site (19 in Si or Ge), this method was 0.21 eV off on average, or 17% of the gap (101% at worst), and mostly too high, where guessing mid-gap is 24% off. Any that it didn't find in the gap (8) count as at its edge. That missed our pass mark, since it often mistook the change from one guest to another. As it's run here, 30 levels of 3d metals were 0.19 eV from measured ones on average, or 22% of their mean depth, and mostly too high. Any that it didn't find in the gap (1) count as at its edge. The tests of the method as it's run here weren't blind: the calculation, and our rules for which values count, were refined after results on those cases had been seen, though nothing was fitted to them. With earlier builds and no larger supercell, a blind test passed our mark on 28 levels of Ti to Cu, nearly all in tetrahedral semiconductors, whose depths were 0.18 eV from measured ones on average (21% of the mean depth), though both in gaps of over 3.5 eV were 0.8 eV too high. Formation energies were checked only for 8 interstitial 3d metals in Si, and were 0.43 eV (16%) from measured ones on average, and mostly too low.", "formation_energies": "They are VASP's, all lowered by 0.09 eV, which is our DFT code's difference from it on single points at a charge of −2, each with its own elements. That is because VASP's PAW files here are lighter. At a charge of +3 the shifted energy still lies about 0.19 eV above our DFT code's."}, "values": {"host_band_gap_in_HSE06_eV": 6.45, "stable_charges": [3, 0, -1, -2, -3], "transition_levels": [{"charges": "+3/0", "above_valence_band_eV": 0.41, "below_conduction_band_eV": 6.04}, {"charges": "0/-1", "above_valence_band_eV": 1.45, "below_conduction_band_eV": 5.0}, {"charges": "-1/-2", "above_valence_band_eV": 2.73, "below_conduction_band_eV": 3.71}, {"charges": "-2/-3", "above_valence_band_eV": 6.42, "below_conduction_band_eV": 0.03}], "formation_energy_with_fermi_level_at_valence_band_top_eV": {"+3": 2.65, "+2": 3.17, "0": 3.9, "-1": 5.34, "-2": 8.08, "-3": 14.49}, "formation_energy_with_fermi_level_in_mid_gap_eV": 1.63, "growth_for_these_energies": {"favours_the_defect": "most", "chemical_potentials_from_elements_at_0_K_eV": {"Co": -1.77, "Zr": -9.29}, "in_equilibrium_with": ["O₂ gas at 1000 K and 1 bar", "solid Co₃O₄ from the Materials Project", "solid SiO₂ from the Materials Project"]}, "unpaired_electrons": {"+3": null, "0": 5, "-1": 4, "-2": 3, "-3": 2}, "capture_of_a_carrier": {"charge_before": -1, "captures": "electron", "zero_phonon_line_eV": 3.71, "relaxation_energy_eV": 0.97, "mean_phonon_energy_meV": 71, "huang_rhys_factor": 13.6, "classical_barrier_to_nonradiative_capture_eV": 1.94, "emission_peak_if_radiative_eV": 2.74, "emission_width_at_300_K_eV": 0.66}, "further_charges_may_be_stable": true}, "bader_charges": {"method": "Bader's partition of r²SCAN's density in our DFT code, on VASP's structures and spins, in units of e. They are usually much smaller than formal charges.", "by_the_cell's_charge": {"+3": {"guest": 1.73, "atom_that_it_replaces": 2.77, "nearest_neighbours": [{"element": "O", "count": 5, "mean_charge": -1.15, "in_the_perfect_crystal": -1.52}]}, "0": {"guest": 1.87, "atom_that_it_replaces": 2.77, "nearest_neighbours": [{"element": "O", "count": 8, "mean_charge": -1.42, "in_the_perfect_crystal": -1.52}]}, "−1": {"guest": 1.8, "atom_that_it_replaces": 2.77, "nearest_neighbours": [{"element": "O", "count": 6, "mean_charge": -1.48, "in_the_perfect_crystal": -1.52}]}, "−2": {"guest": 1.48, "atom_that_it_replaces": 2.77, "nearest_neighbours": [{"element": "O", "count": 7, "mean_charge": -1.53, "in_the_perfect_crystal": -1.52}]}, "−3": {"guest": 1.13, "atom_that_it_replaces": 2.77, "nearest_neighbours": [{"element": "O", "count": 5, "mean_charge": -1.53, "in_the_perfect_crystal": -1.52}]}}}, "second_code": {"method": "Our DFT code repeated the stable states in r²SCAN as single points on VASP's structures and spins, with its own PAW files and its own energies of the elements. It then searched each for a lower electronic state, with the spin free and the atoms held. The structures, the band edges, any change in a larger supercell and any hydrogen-like estimate are taken from the first calculation, so those aren't checked.", "levels_above_valence_band": {"(+3/0)": {"VASP_eV": 0.41, "dft_eV": 0.46, "difference_as_percent_of_the_gap": 0.7}, "(0/−1)": {"VASP_eV": 1.45, "dft_eV": 1.45, "difference_as_percent_of_the_gap": 0.0}, "(−1/−2)": {"VASP_eV": 2.73, "dft_eV": 2.79, "difference_as_percent_of_the_gap": 0.9}, "(−2/−3)": {"VASP_eV": 6.42, "dft_eV": 6.43, "difference_as_percent_of_the_gap": 0.3}}, "formation_energy_from_the_elements_in_mid_gap": {"VASP_eV": 9.23, "dft_eV": 9.14, "difference_as_percent": -1.0}, "search_by_charge": {"+3": "It found no state more than 0.05 eV lower.", "0": "It found no state more than 0.05 eV lower.", "−1": "It found no state more than 0.05 eV lower.", "−2": "It found no state more than 0.05 eV lower.", "−3": "It found no state more than 0.05 eV lower."}}}, "HSE06": {"method": {"name": "HSE06 supercell at one k-point, with the atoms relaxed from where r²SCAN left them after a search in PBEsol, and also from where the other hybrid did, and from the structures that were supplied afterwards, and corrected for its size", "program": "Our DFT code, after the semilocal runs in VASP 6.6.1, with our own scripts for the search, the relaxations and the size correction", "known_error": "As it's run here, against 45 measured levels of 3d metals on a site (19 in Si or Ge), this method was 0.18 eV off on average, or 16% of the gap (101% at worst), where guessing mid-gap is 24% off. Any that it didn't find in the gap (7) count as at its edge. That missed our pass mark, since it often mistook the change from one guest to another. As it's run here, 30 levels of 3d metals were 0.18 eV from measured ones on average, or 21% of their mean depth. Any that it didn't find in the gap (5) count as at its edge. The tests of the method as it's run here weren't blind: the calculation, and our rules for which values count, were refined after results on those cases had been seen, though nothing was fitted to them."}, "values": {"host_band_gap_eV": 6.46, "stable_charges": [3, 2, 1, -1, -2], "further_charges_may_be_stable": true, "transition_levels": [{"charges": "+3/+2", "above_valence_band_eV": 0.54, "below_conduction_band_eV": 5.92}, {"charges": "+2/+1", "above_valence_band_eV": 0.59, "below_conduction_band_eV": 5.87}, {"charges": "+1/-1", "above_valence_band_eV": 0.95, "below_conduction_band_eV": 5.51}, {"charges": "-1/-2", "above_valence_band_eV": 2.32, "below_conduction_band_eV": 4.14}], "capture_of_a_carrier": {"charge_before": -1, "captures": "electron", "zero_phonon_line_eV": 4.14, "relaxation_energy_eV": 0.99, "mean_phonon_energy_meV": 81, "huang_rhys_factor": 12.2, "classical_barrier_to_nonradiative_capture_eV": 2.52, "emission_peak_if_radiative_eV": 3.15, "emission_width_at_300_K_eV": 0.7}}}, "DD-RSH-CAM": {"method": {"name": "DD-RSH-CAM supercell at one k-point, with the atoms relaxed from where r²SCAN left them after a search in PBEsol, and also from where the other hybrid did, and from the structures that were supplied afterwards, and corrected for its size", "program": "Our DFT code, after the semilocal runs in VASP 6.6.1, with our own scripts for the search, the relaxations and the size correction", "known_error": "As it's run here, against 42 measured levels of 3d metals on a site (19 in Si or Ge), this method was 0.23 eV off on average, or 19% of the gap (89% at worst), where guessing mid-gap is 24% off. Any that it didn't find in the gap (7) count as at its edge. That missed our pass mark, since it often mistook the change from one guest to another. It gave no value for 3 more. As it's run here, 27 levels of 3d metals were 0.44 eV from measured ones on average, or 51% of their mean depth. We count that as a miss. Any that it didn't find in the gap (7) count as at its edge. It gave no value for 3 more, which may be the harder ones. The tests of the method as it's run here weren't blind: the calculation, and our rules for which values count, were refined after results on those cases had been seen, though nothing was fitted to them."}, "values": {"host_band_gap_eV": 8.0, "stable_charges": [3, 2, 1, -1, -2, -3], "further_charges_may_be_stable": true, "transition_levels": [{"charges": "+3/+2", "above_valence_band_eV": 1.56, "below_conduction_band_eV": 6.44}, {"charges": "+2/+1", "above_valence_band_eV": 1.65, "below_conduction_band_eV": 6.35}, {"charges": "+1/-1", "above_valence_band_eV": 2.0, "below_conduction_band_eV": 6.0}, {"charges": "-1/-2", "above_valence_band_eV": 3.1, "below_conduction_band_eV": 4.89}, {"charges": "-2/-3", "above_valence_band_eV": 7.63, "below_conduction_band_eV": 0.36}], "capture_of_a_carrier": {"charge_before": -1, "captures": "electron", "zero_phonon_line_eV": 4.89, "relaxation_energy_eV": 1.18, "mean_phonon_energy_meV": 81, "huang_rhys_factor": 14.5, "classical_barrier_to_nonradiative_capture_eV": 2.93, "emission_peak_if_radiative_eV": 3.71, "emission_width_at_300_K_eV": 0.76}}}}, "agreement": "The functionals r²SCAN, HSE06 and DD-RSH-CAM agree that this defect can turn positive (a donor level) or negative (an acceptor level), but not on its charges: in r²SCAN it is stable at a charge of +3, 0, −1, −2 and −3; in HSE06 at +3, +2, +1, −1 and −2; in DD-RSH-CAM at +3, +2, +1, −1, −2 and −3. A level counts here however deep it is, and needn't dope the crystal. Further charges may be stable in each. Of the levels that can be compared, (+3/+2) differs most: HSE06 and DD-RSH-CAM put it 8% and 20% of the way up their gaps, and differ by 12% of the gap. These results aren't independent: they share the structures that were supplied, the hybrids otherwise start from r²SCAN's structures and spins, or from each other's, and try no other charge, and r²SCAN takes HSE06's band edges. At a charge of +3 their spins differ, with a net moment of 2 μB in r²SCAN, 4 μB in HSE06 and 4 μB in DD-RSH-CAM. At a charge of +1 their spins differ, with a net moment of 2 μB in r²SCAN, 4 μB in HSE06 and 4 μB in DD-RSH-CAM.", "formation_energy_from_the_elements_in_mid_gap": {"about": "The guest comes from its element at 0 K, and any atom that it replaces returns to its own, so no compound limits their chemical potentials. The Fermi level is in the middle of HSE06's gap, and each method has its own lowest charge there. The elements have r²SCAN's structures and magnetic orders in each method, but for weak moments and moves worth under 0.05 eV, and any change that r²SCAN found in a larger supercell is added in each. Unless it's noted otherwise, the r²SCAN and rev-vdW-DF2 values are VASP's, shifted by our DFT code's difference from it on single points in r²SCAN. The HSE06 value comes from the same code and supercells as its levels, with no dispersion forces. The rev-vdW-DF2 value comes from single points in VASP on r²SCAN's structures and spins, at each charge within 0.5 eV of the lowest in r²SCAN. HSE06's and rev-vdW-DF2's formation energies haven't been checked against measurements. HSE06's value rests on elemental Co and Zr, and a hybrid is poorly suited to a magnetic metal.", "r²SCAN": {"program": "VASP, shifted towards our DFT code", "charge": -2, "energy_eV": 9.14}, "HSE06": {"program": "our DFT code", "charge": -2, "energy_eV": 7.92, "by_charge_with_fermi_level_at_valence_band_top_eV": {"+3": 9.02, "+2": 9.56, "+1": 10.15, "−1": 12.05, "−2": 14.37}}, "rev-vdW-DF2": {"program": "VASP, shifted towards our DFT code", "charge": -2, "energy_eV": 9.64}, "agreement": {"on_the_sign": "they agree", "spread_eV": 1.72, "spread_as_percent_of_the_mean_size": 19}}, "explaining_quantities": {"about": "These are for the first supercell, and the charges that came out stable, except those whose energy is only an estimate. Each functional relaxes from the last one's structure, and stops once it's predicted to gain under 8 meV more (16 in r²SCAN, after its first step), so distances may be a few hundredths of an Å off its own minimum, or still the last one's. One k-point can split bonds that should be equal, by as much as 6% for a soft centre in a narrow gap, and so a splitting of that size doesn't show a real distortion. A guest's move off its site may be false too. Orbitals are Kohn–Sham ones at the supercell's one k-point, which misses the band edges, and count from that functional's own valence-band top with no correction for the cell's charge, so they aren't transition levels. The nearest atoms needn't all be bonded.", "host_band_edges_on_r²SCAN's_structure_with_the_mean_potentials_aligned": {"r²SCAN": {"valence_band_top_eV": 0.0, "conduction_band_bottom_eV": 5.23}, "HSE06": {"valence_band_top_eV": -0.82, "conduction_band_bottom_eV": 5.63}}, "host_static_permittivity_in_r²SCAN_principal_values": [11.9, 12.6, 12.6], "r²SCAN": {"moments_and_shares": "within VASP's atomic spheres", "nearest_atoms_of_the_replaced_atom_Å": {"O": [2.13, 2.13, 2.13, 2.13, 2.28, 2.28, 2.28, 2.28]}, "by_charge": {"+3": {"is_settled": false, "nearest_atoms_Å": {"O": [1.77, 1.78, 1.79, 1.93, 1.94, 2.7, 2.7, 2.71]}, "guest_off_its_site_Å": 0.6, "largest_move_of_a_host_atom_Å": 1.29, "the_cell's_moment_μB": 2, "moment_on_the_guest_μB": 0.76, "highest_filled_orbital": {"eV": 0.04, "percent_on_the_guest": 2}, "lowest_empty_orbital": {"eV": 0.54, "percent_on_the_guest": 8}}, "0": {"nearest_atoms_Å": {"O": [2.05, 2.06, 2.06, 2.06, 2.27, 2.27, 2.3, 2.3]}, "guest_off_its_site_Å": 0.01, "largest_move_of_a_host_atom_Å": 0.08, "the_cell's_moment_μB": 5, "moment_on_the_guest_μB": 3.17, "highest_filled_orbital": {"eV": 0.07, "percent_on_the_guest": 1}, "lowest_empty_orbital": {"eV": 0.61, "percent_on_the_guest": 72}}, "-1": {"nearest_atoms_Å": {"O": [2.05, 2.05, 2.07, 2.11, 2.15, 2.15, 2.61, 2.62]}, "guest_off_its_site_Å": 0.22, "largest_move_of_a_host_atom_Å": 0.15, "the_cell's_moment_μB": 4, "moment_on_the_guest_μB": 3.11, "highest_filled_orbital": {"eV": 0.4, "percent_on_the_guest": 50}, "lowest_empty_orbital": {"eV": 1.44, "percent_on_the_guest": 86}}, "-2": {"nearest_atoms_Å": {"O": [2.05, 2.15, 2.15, 2.2, 2.32, 2.32, 2.36, 2.69]}, "guest_off_its_site_Å": 0.14, "largest_move_of_a_host_atom_Å": 0.28, "the_cell's_moment_μB": 3, "moment_on_the_guest_μB": 2.75, "highest_filled_orbital": {"eV": 2.24, "percent_on_the_guest": 92}, "lowest_empty_orbital": {"eV": 4.53, "percent_on_the_guest": 93}}, "-3": {"nearest_atoms_Å": {"O": [2.08, 2.13, 2.14, 2.24, 2.31, 2.55, 2.57, 2.59]}, "guest_off_its_site_Å": 0.17, "largest_move_of_a_host_atom_Å": 0.28, "the_cell's_moment_μB": 2, "moment_on_the_guest_μB": 2.29, "highest_filled_orbital": {"eV": 5.2, "percent_on_the_guest": 79}, "lowest_empty_orbital": {"eV": 5.22, "percent_on_the_guest": 1}}}}, "HSE06": {"moments_and_shares": "Hirshfeld's and Voronoi's, in our DFT code", "nearest_atoms_of_the_replaced_atom_Å": {"O": [2.14, 2.14, 2.14, 2.14, 2.27, 2.27, 2.27, 2.27]}, "by_charge": {"+3": {"nearest_atoms_Å": {"O": [1.78, 1.8, 1.99, 2.09, 2.1, 2.72, 2.78, 2.84]}, "guest_off_its_site_Å": 0.82, "largest_move_of_a_host_atom_Å": 1.81, "the_cell's_moment_μB": 4, "moment_on_the_guest_μB": 3.19, "highest_filled_orbital": {"eV": 0.05, "percent_on_the_guest": 0}, "lowest_empty_orbital": {"eV": 3.02, "percent_on_the_guest": 79}}, "+2": {"nearest_atoms_Å": {"O": [1.83, 2.05, 2.12, 2.13, 2.13, 2.15, 2.17], "Si": [2.82]}, "guest_off_its_site_Å": 0.4, "largest_move_of_a_host_atom_Å": 1.35, "the_cell's_moment_μB": 5, "moment_on_the_guest_μB": 3.2, "highest_filled_orbital": {"eV": 0.1, "percent_on_the_guest": 0}, "lowest_empty_orbital": {"eV": 2.24, "percent_on_the_guest": 6}}, "+1": {"nearest_atoms_Å": {"O": [1.92, 1.98, 1.98, 2.12, 2.14, 2.21, 2.68, 2.7]}, "guest_off_its_site_Å": 0.39, "largest_move_of_a_host_atom_Å": 0.96, "the_cell's_moment_μB": 4, "moment_on_the_guest_μB": 3.23, "highest_filled_orbital": {"eV": 0.04, "percent_on_the_guest": 0}, "lowest_empty_orbital": {"eV": 2.81, "percent_on_the_guest": 77}}, "-1": {"nearest_atoms_Å": {"O": [2.06, 2.06, 2.08, 2.11, 2.11, 2.13, 2.63, 2.64]}, "guest_off_its_site_Å": 0.25, "largest_move_of_a_host_atom_Å": 0.15, "the_cell's_moment_μB": 4, "moment_on_the_guest_μB": 3.25, "highest_filled_orbital": {"eV": 0.21, "percent_on_the_guest": 2}, "lowest_empty_orbital": {"eV": 3.13, "percent_on_the_guest": 85}}, "-2": {"nearest_atoms_Å": {"O": [2.07, 2.17, 2.17, 2.23, 2.33, 2.33, 2.37, 2.68]}, "guest_off_its_site_Å": 0.14, "largest_move_of_a_host_atom_Å": 0.27, "the_cell's_moment_μB": 3, "moment_on_the_guest_μB": 2.77, "highest_filled_orbital": {"eV": 1.32, "percent_on_the_guest": 77}, "lowest_empty_orbital": {"eV": 6.46, "percent_on_the_guest": 0}}}}, "DD-RSH-CAM": {"moments_and_shares": "Hirshfeld's and Voronoi's, in our DFT code", "nearest_atoms_of_the_replaced_atom_Å": {"O": [2.14, 2.14, 2.14, 2.14, 2.27, 2.27, 2.27, 2.27]}, "by_charge": {"+3": {"nearest_atoms_Å": {"O": [1.77, 1.8, 1.98, 2.07, 2.1, 2.74, 2.79, 2.84]}, "guest_off_its_site_Å": 0.83, "largest_move_of_a_host_atom_Å": 1.85, "the_cell's_moment_μB": 4, "moment_on_the_guest_μB": 3.42, "highest_filled_orbital": {"eV": 0.06, "percent_on_the_guest": 0}, "lowest_empty_orbital": {"eV": 5.73, "percent_on_the_guest": 79}}, "+2": {"nearest_atoms_Å": {"O": [1.83, 2.03, 2.06, 2.13, 2.13, 2.15, 2.27], "Si": [2.8]}, "guest_off_its_site_Å": 0.43, "largest_move_of_a_host_atom_Å": 1.39, "the_cell's_moment_μB": 5, "moment_on_the_guest_μB": 3.46, "highest_filled_orbital": {"eV": 0.12, "percent_on_the_guest": 0}, "lowest_empty_orbital": {"eV": 4.36, "percent_on_the_guest": 6}}, "+1": {"nearest_atoms_Å": {"O": [1.92, 1.97, 2.0, 2.08, 2.13, 2.18, 2.66], "Si": [2.69]}, "guest_off_its_site_Å": 0.4, "largest_move_of_a_host_atom_Å": 1.03, "the_cell's_moment_μB": 4, "moment_on_the_guest_μB": 3.47, "highest_filled_orbital": {"eV": 0.04, "percent_on_the_guest": 0}, "lowest_empty_orbital": {"eV": 5.63, "percent_on_the_guest": 81}}, "-1": {"nearest_atoms_Å": {"O": [2.06, 2.06, 2.08, 2.09, 2.1, 2.14, 2.63, 2.64]}, "guest_off_its_site_Å": 0.25, "largest_move_of_a_host_atom_Å": 0.15, "the_cell's_moment_μB": 4, "moment_on_the_guest_μB": 3.5, "highest_filled_orbital": {"eV": 0.2, "percent_on_the_guest": 1}, "lowest_empty_orbital": {"eV": 5.76, "percent_on_the_guest": 81}}, "-2": {"nearest_atoms_Å": {"O": [2.08, 2.19, 2.19, 2.25, 2.33, 2.33, 2.37, 2.64]}, "guest_off_its_site_Å": 0.13, "largest_move_of_a_host_atom_Å": 0.25, "the_cell's_moment_μB": 3, "moment_on_the_guest_μB": 2.84, "highest_filled_orbital": {"eV": 0.46, "percent_on_the_guest": 46}, "lowest_empty_orbital": {"eV": 7.98, "percent_on_the_guest": 0}}, "-3": {"nearest_atoms_Å": {"O": [2.09, 2.14, 2.21, 2.27, 2.29, 2.37, 2.43, 2.55]}, "guest_off_its_site_Å": 0.11, "largest_move_of_a_host_atom_Å": 0.22, "the_cell's_moment_μB": 2, "moment_on_the_guest_μB": 2.84, "highest_filled_orbital": {"eV": 5.95, "percent_on_the_guest": 0}, "lowest_empty_orbital": {"eV": 8.02, "percent_on_the_guest": 0}}}}}, "structure": {"host": {"relaxed_in": "r²SCAN", "relaxed_by": "our DFT code", "origin_choice": 2, "cell": {"a": 6.623, "c": 5.988}, "sites": [["Zr", "4a", 0, 0.75, 0.125], ["Si", "4b", 0, 0.25, 0.375], ["O", "16h", 0, 0.066, 0.1958]], "starting_structure": "a measured one from the Crystallography Open Database"}, "defect_in_r²SCAN": {"supercell_vectors_Å": [[6.623, -6.623, 5.988], [6.623, 6.623, 5.988], [-6.623, -6.623, 5.988]], "the_16_nearest_atoms_from_the_guest_by_charge_Å": {"+3, not settled": [["O", 1.7, 0.25, -0.41], ["O", -0.35, -1.7, 0.42], ["O", -0.55, 1.61, -0.56], ["O", 0.67, 0.39, 1.76], ["O", -0.36, -0.71, -1.77], ["O", -1.8, 0.34, 1.98], ["O", -0.49, 1.76, -1.99], ["O", -2.66, 0.21, -0.46], ["Si", -0.52, 0.35, 2.92], ["Si", -0.46, 0.35, -2.99], ["Zr", 2.86, 0.36, 1.52], ["Zr", -0.46, -2.89, -1.53], ["Si", 2.91, 0.34, -1.56], ["Si", -0.44, -2.93, 1.51], ["O", 2.83, -1.72, 1.07], ["O", 1.64, -2.91, -1.09]], "0": [["O", 0.0, 2.01, 0.41], ["O", 2.02, 0.0, -0.39], ["O", -2.02, 0.0, -0.39], ["O", 0.0, -2.02, 0.41], ["O", 0.0, 1.22, -1.92], ["O", 0.0, -1.22, -1.92], ["O", 1.22, 0.0, 1.94], ["O", -1.23, 0.0, 1.94], ["Si", 0.0, 0.0, -2.98], ["Si", 0.0, 0.0, 3.0], ["Si", 3.25, 0.0, -1.47], ["Si", -3.25, 0.0, -1.47], ["Si", 0.0, 3.24, 1.5], ["Si", 0.0, -3.25, 1.5], ["Zr", 0.0, 3.3, -1.47], ["Zr", 0.0, -3.3, -1.47]], "-1": [["O", 2.04, -0.02, -0.18], ["O", -2.04, -0.02, -0.18], ["O", 0.0, 1.98, 0.59], ["O", 0.0, -2.03, 0.59], ["O", 0.0, 1.22, -1.77], ["O", 0.0, -1.24, -1.75], ["O", 1.29, -0.02, 2.27], ["O", -1.29, -0.02, 2.28], ["Si", 0.0, -0.02, -2.81], ["Si", 0.0, -0.02, 3.21], ["Si", 3.26, -0.02, -1.26], ["Si", -3.26, -0.02, -1.26], ["Zr", 0.0, 3.27, -1.27], ["Zr", 0.0, -3.3, -1.27], ["Si", 0.0, 3.19, 1.69], ["Si", 0.0, -3.24, 1.69]], "-2": [["O", 0.0, -2.02, 0.31], ["O", 2.09, 0.12, -0.49], ["O", -2.09, 0.12, -0.49], ["O", 0.0, 2.19, 0.27], ["O", 1.27, 0.1, 1.94], ["O", -1.27, 0.09, 1.94], ["O", 0.0, -1.13, -2.07], ["O", 0.0, 1.46, -2.26], ["Si", 0.0, 0.09, 2.91], ["Si", 0.0, 0.11, -3.09], ["Si", 0.0, -3.21, 1.39], ["Zr", 0.0, -3.14, -1.57], ["Zr", 3.25, 0.11, 1.38], ["Zr", -3.25, 0.1, 1.37], ["Si", 0.0, 3.36, 1.37], ["Si", -3.27, 0.11, -1.58]], "-3": [["O", -0.01, 2.02, 0.5], ["O", 2.11, -0.13, -0.28], ["O", -2.12, -0.13, -0.27], ["O", 0.0, 1.12, -1.94], ["O", 0.0, -2.26, 0.47], ["O", -0.01, -1.5, -2.06], ["O", 1.31, -0.15, 2.21], ["O", -1.32, -0.15, 2.22], ["Si", -0.01, -0.15, -2.91], ["Si", -0.01, -0.14, 3.11], ["Zr", -0.01, 3.11, -1.37], ["Si", -0.01, 3.18, 1.6], ["Si", 3.28, -0.14, -1.37], ["Si", -3.29, -0.14, -1.37], ["Zr", 3.23, -0.14, 1.58], ["Zr", -3.24, -0.14, 1.58]]}}}, "notes": {"on all the methods": ["Charges from +3 to −3 were calculated, in a supercell of 96 atoms whose images lie 11.1 Å apart. There, at one mean-value k-point, away from Γ, VASP relaxed 129 defect structures with PBEsol, and then, with r²SCAN, the best at each charge that the defect held. A relaxation stops, often at its first step in the second functional, once it is predicted to gain under 4 meV more in the first or 8 meV in the second (16 after its first step), and that gain is counted. One that runs out of steps may have up to 50 meV left. The size correction (after Kumagai and Oba) uses a static permittivity of 11.9 to 12.6 by axis. Of the structures in PBEsol, 60 began from random distortions, at charges of +3, +2, +1, 0, −1, −2 and −3, and 25 of these came to no usable end. Where PBEsol left other forms near the best there, the lowest few were relaxed in r²SCAN too. Last, 17 in PBEsol began from the best structure of a nearby charge. That stage, with its finds carried to nearby charges, lowered the first supercell's own state by 0.24 eV at −2. Afterwards the best structure was relaxed again in r²SCAN with another net moment: 2 μB at +3, 4 μB at +3, 1 μB at +2, 5 μB at +2, 4 μB at +1 and 6 μB at +1. Such starting structures were picked by the spins that a hybrid or a second code had found in a first pass, by close d orbitals, or by the next charge's new spin. That gave a lower state, in the first supercell by 0.42 eV at +3 (from 0 to 2 μB) and 0.01 eV at +2 (from 3 to 5 μB). With 4 μB at +1 and 6 μB at +1 it came to no usable end. After all that, two more structures were supplied, since other runs of ours suggested a lower state or a further stable charge. At +3 there was one from an earlier pass of this study, which the present one had replaced or dropped. At +1 there was one that we had relaxed from the same defect's structure in a like crystal. Each was relaxed in r²SCAN in the first supercell. At +3 and +1 it gave no clearly lower state that is counted in r²SCAN.", "With r²SCAN, VASP also ran the states that are stable or nearly so in a larger supercell, of 252 atoms whose images lie 14.5 Å apart, but not every run there finished and came to rest. So they all keep the first cell's energies.", "Only the nearest neighbours are listed, so longer bonds may be left out.", "Every value leaves out spin–orbit coupling, which in r²SCAN hardly changes the host's gap.", "The host was relaxed with its symmetry kept. On a coarser k-mesh that both codes took, VASP's gap with the supercell's PAW files differs from our DFT code's in HSE06 by +0.007 eV (+0.1%), and in DD-RSH-CAM by +0.024 eV (+0.3%).", "DD-RSH-CAM's share of exact exchange comes from the electronic permittivity in r²SCAN, and wasn't made self-consistent. Fitted to the screening in the random-phase approximation on r²SCAN's bands, its inverse range is 1.47 Å⁻¹.", "The search can still miss a lower structure. In 91 settled defects of a random sample, twelve further random starting structures at each charge that they held lowered the least energy at some Fermi level by over 0.1 eV in 11, in r²SCAN's first supercell. The median of those falls was 0.4 eV (17% of the gap), and the largest 1.9 eV. Counting unstable charges too, 27 of 424 states fell by over 0.1 eV. This record's values include no such further random structures.", "At a charge of −2, the search's last stage replaced its earlier state, for a gain of under 0.5 eV. That earlier state could still be the lower in a larger supercell or a hybrid.", "To scale any error here, 0.1 eV is 1.6% of this crystal's gap in HSE06. The tests and other runs of ours that the methods' notes cite mostly used earlier builds of the programs."], "on r²SCAN": ["Aligned by the mean electrostatic potential, HSE06's valence-band top lies 0.82 eV below r²SCAN's, and its conduction-band bottom 0.40 eV above r²SCAN's, whose gap is 5.23 eV with the supercell's settings. Unless it is said below, a deep level stays put while those edges move, so its depth changes by that edge's shift.", "The level (+3/0) takes more than one electron at once (negative U), and there the charge +2 lies 0.10 eV higher and +1 lies 0.18 eV higher.", "At a charge of −1, with four unpaired electrons and 80% of the atoms' spin on one Co, it has 6 O at 2.05 to 2.15 Å, where Zr had 8 O at 2.14 to 2.27 Å (of which 2 O are now 2.62 Å away). At a charge of −2, with three unpaired electrons and 93% of the atoms' spin on one Co, it has 7 O at 2.05 to 2.36 Å, where Zr had 8 O at 2.14 to 2.27 Å (of which 1 O is now 2.69 Å away). At a charge of 0, with five unpaired electrons and 66% of the atoms' spin on one Co, it has 8 O at 2.05 to 2.30 Å, where Zr had 8 O at 2.14 to 2.27 Å. At a charge of −3, with two unpaired electrons and 83% of the atoms' spin on one Co, it has 5 O at 2.08 to 2.31 Å, where Zr had 8 O at 2.14 to 2.27 Å (of which 3 O are now 2.55 to 2.59 Å away). At a charge of +3, with two unpaired electrons and 66% of the atoms' spin on one Co and one O, it has 5 O at 1.77 to 1.94 Å, where Zr had 8 O at 2.14 to 2.27 Å (of which 3 O are now 2.70 Å away), and lies 0.6 Å off the site, and one O atom has moved 1.3 Å towards the defect's site, and two O have formed a bond of 1.44 Å.", "At a charge of −1 the defect can capture an electron from the conduction-band bottom, which frees 3.71 eV. The atoms then move, by 1.9 amu^½ Å in mass-weighted distance, and give 0.97 eV to phonons, so the emission peaks at 2.74 eV. Of that relaxation, 0.38 eV is the correction for the cell's size, mostly for the ions' polarisation beyond it. The motion and its forces are only those within the cell. By the forces that set off that motion, the phonons' mean energy is 71 meV, and so the Huang–Rhys factor is 14. That makes the band 0.62 eV wide at half its height in the cold, and 0.66 eV at 300 K. The two states' parabolas cross 1.9 eV up, which is the classical barrier to capture without light. Any error in HSE06's gap passes into these energies. Stiff modes rule the phonons' mean energy, so the Huang–Rhys factor is a lower bound. This isn't the light of a transition within Co's own d or f shells, which wasn't calculated. The electron is taken from its band's edge, though by this method it first traps itself in this crystal, by 0.57 eV, which would lower the zero-phonon line by as much. In our tests of an earlier version of this method in GaN, emission peaks were 0.15 to 0.9 eV too low, or 4 to 26% of its gap.", "Where Co has a partly filled d or f shell, its levels are less sure, since r²SCAN misplaces such a shell. The spin isn't settled, since with four unpaired electrons the charge of +3 lies only about 0.09 eV higher than with two. That near the conduction-band bottom, and at so high a charge, (−2/−3) may not lie in the gap at all, given the error of the correction for the cell's size.", "These numbers aren't settled, and are only for information. With the Fermi level at the valence-band top, the formation energy came out at 3.67 eV at a charge of +1.", "O₂ is taken as no richer than at 1000 K and 1 bar, and all else is at 0 K. With the Fermi level less than 2.41 eV below the conduction-band bottom its energy is below zero, so it would form until it had pushed the Fermi level back.", "The size correction reaches 1.6 eV, so the energy at a charge of −3 is less sure. The level (+3/0) lies inside r²SCAN's own valence band, and would leave the gap if it moved with that edge to HSE06's. The level (−2/−3) lies inside r²SCAN's own conduction band, and would leave the gap if it moved with that edge to HSE06's. By this method, the last hole at a charge of +3 is bound hardly more deeply, if at all, than one that traps itself in the perfect crystal, which gains 0.32 eV with its self-interaction avoided. So it may belong or pass to the host, and that charge may not be stable. By this method, the last electron at a charge of −3 is bound hardly more deeply, if at all, than one that traps itself in the perfect crystal, which gains 0.57 eV with its self-interaction avoided. So it may belong or pass to the host, and that charge may not be stable. HSE06 often makes so wide a gap too narrow, by a few tenths of an eV or, in the widest, by over 2 eV, so levels may lie further from one edge or both than is given, and one just inside the true gap may be missed. The edges' error also passes into the formation energies of charged states, and of those with a shallow or localised carrier.", "The search didn't go past a charge of +3, at which two O are bonded to each other. Such a state can often take a further hole, so a higher charge may be stable.", "At a charge of +3, some of the holes are in a bond between the host's own O atoms. In r²SCAN the lowest such bond that we found in the perfect crystal, calculated likewise, has its own level (+2/0) 0.14 eV below the valence-band top. To move two of the defect's holes into one far away would cost 1.20 eV at +3 (by that bond's energy in the first supercell).", "The chemical potentials rest on energies at 0 K in r²SCAN, by our DFT code, of the elements, the host and any competing phases, each relaxed within its symmetry and searched for lower magnetic states in small cells. Those phases were picked from lists of known and predicted crystals by earlier calculations and learned potentials' estimates, so one may have been missed. Unmeasured cells that seem to be only the host with a little of the guest weren't counted."], "on HSE06": ["Our DFT code then relaxed the perfect cell and 16 of the defect's structures in HSE06, on the same lattice. The perfect cell's atoms moved by up to 0.01 Å, which gained 0.02 eV, and the defect's structures were given the same moves beforehand. The valence-band top and the gap of 6.46 eV are HSE06's by our DFT code for the crystal's own cell, whose atoms were relaxed likewise, but on a k-mesh and with its symmetry kept. That widened the gap by 0.01 eV.", "At each structure's end our DFT code searched for a lower electronic state, with the net spin free. The atoms were held in that search, so it can miss a state that is lower only once they have moved. For the states that count it found none more than 0.03 eV lower.", "At a charge of +1 the defect was also relaxed from the structure and spin that it has in DD-RSH-CAM, which gave a lower state than it had until then. At a charge of −3 the defect was also relaxed from the structure and spin that it has in DD-RSH-CAM, which gave no clearly lower state that it holds tightly. Last, this hybrid relaxed the defect straight from each supplied structure. At +3 and +1 that gave the state that counts, whose gain on relaxing is from there.", "As the Fermi level rises through the gap, the defect's charge goes from +3 to +2, then +1, then −1, then −2. (+3/+2) lies 0.54 eV above the valence-band top and 5.92 eV below the conduction-band bottom. (+2/+1) lies 0.59 eV above the valence-band top and 5.87 eV below the conduction-band bottom. (+1/−1) lies 0.95 eV above the valence-band top and 5.51 eV below the conduction-band bottom. It takes more than one electron at once (negative U), and there the charge 0 lies 0.15 eV higher. (−1/−2) lies 2.32 eV above the valence-band top and 4.14 eV below the conduction-band bottom.", "Counting from the valence-band top, the study from r²SCAN's energies, in HSE06's gap of 6.45 eV on r²SCAN's structure, has (+3/0) at 0.41 eV; (0/−1) at 1.45 eV; (−1/−2) at 2.73 eV; (−2/−3) at 6.42 eV.", "At a charge of −1, with four unpaired electrons and 81% of the atoms' spin on one Co, it has 6 O at 2.06 to 2.13 Å, where Zr had 8 O at 2.14 to 2.27 Å (of which 2 O are now 2.63 Å away). At a charge of −2, with three unpaired electrons and 92% of the atoms' spin on one Co, it has 7 O at 2.07 to 2.37 Å, where Zr had 8 O at 2.14 to 2.27 Å (of which 1 O is now 2.68 Å away). At a charge of +1, with four unpaired electrons and 81% of the atoms' spin on one Co, it has 6 O at 1.92 to 2.21 Å, where Zr had 8 O at 2.14 to 2.27 Å (of which 2 O are now 2.69 Å away), and lies 0.4 Å off the site, and one O atom has moved 1.0 Å off its site, and two O have formed a bond of 1.46 Å. At a charge of +2, with five unpaired electrons and 64% of the atoms' spin on one Co, it has 7 O at 1.83 to 2.17 Å, where Zr had 8 O at 2.14 to 2.27 Å (of which 1 O is now 2.86 Å away), and lies 0.4 Å off the site, and one O atom has moved 1.3 Å off its site, and two O have formed a bond of 1.31 Å. At a charge of +3, with four unpaired electrons and 80% of the atoms' spin on one Co, it has 5 O at 1.78 to 2.10 Å, where Zr had 8 O at 2.14 to 2.27 Å (of which 3 O are now 2.72 to 2.84 Å away), and lies 0.8 Å off the site, and one O atom has moved 1.8 Å off its site, and two O have formed a bond of 1.41 Å.", "The defect's own relaxation in HSE06 gained 0.01 eV at +3, 0.46 eV at +2, 0.04 eV at +1, 0.26 eV at 0, 0.01 eV at −1, 0.02 eV at −2 and 0.17 eV at −3.", "At a charge of −1 the defect can capture an electron from the conduction-band bottom, which frees 4.14 eV. The atoms then move, by 2.1 amu^½ Å in mass-weighted distance, and give 0.99 eV to phonons, so the emission peaks at 3.15 eV. Of that relaxation, 0.38 eV is the correction for the cell's size, mostly for the ions' polarisation beyond it. The motion and its forces are only those within the cell. By the forces that set off that motion, the phonons' mean energy is 81 meV, and so the Huang–Rhys factor is 12. That makes the band 0.67 eV wide at half its height in the cold, and 0.70 eV at 300 K. The two states' parabolas cross 2.5 eV up, which is the classical barrier to capture without light. Any error in HSE06's gap passes into these energies. Stiff modes rule the phonons' mean energy, so the Huang–Rhys factor is a lower bound. This isn't the light of a transition within Co's own d or f shells, which wasn't calculated. This hybrid's light, as it's calculated here, wasn't checked against measurement.", "Where Co has a partly filled d or f shell, its levels are less sure, since its starting structures and spins come mostly from semilocal functionals, and a hybrid too can misplace such a shell.", "The charge +2 is stable by only 0.02 eV, which is within this method's error, so it may not be stable at all. HSE06 often makes so wide a gap too narrow, by a few tenths of an eV or, in the widest, by over 2 eV, so levels may lie further from one edge or both than is given, and one just inside the true gap may be missed.", "The search can miss holes that are trapped on separate anions, and the hybrid was given a further start for them only where its notes say so, on one choice of atoms. So a state with several holes may lie lower than any here, by some tenths of an eV or more, which would move or add levels on the valence band's side.", "At a charge of +3, some of the holes are in a bond between the host's own O atoms. In HSE06 the lowest such bond that we found in the perfect crystal, calculated likewise, has its own level (+2/0) 0.01 eV below the valence-band top. To move two of the defect's holes into one far away would cost 1.06 eV at +3 (by that bond's energy in the first supercell). The perfect crystal wasn't tried with several such bonds, which may attract each other, so a level at which a second one forms may still be the host's.", "No charge more positive than +3 was calculated, though it may reach one, so a level may be missing, and the formation energy too high."], "on DD-RSH-CAM": ["Our DFT code then relaxed the perfect cell and 15 of the defect's structures in DD-RSH-CAM, on the same lattice. The perfect cell's atoms moved by up to 0.01 Å, which gained 0.13 eV, and the defect's structures were given the same moves beforehand. The valence-band top and the gap of 8.00 eV are DD-RSH-CAM's by our DFT code for the crystal's own cell, whose atoms were relaxed likewise, but on a k-mesh and with its symmetry kept. That narrowed the gap by 0.01 eV. DD-RSH-CAM's share of exact exchange falls from 100% at short range to 26% at long range, which is the inverse of the crystal's electronic permittivity, and is half way between at 0.3 Å. Where a band edge is made of d levels whose shell isn't full, DD-RSH-CAM's gap can be far too wide: by 1 to 3 eV in the monoxides from MnO to NiO (Liu et al., 2020, J. Phys.: Condens. Matter 32, 015502). In our tests it is 0.7 eV too wide in TiO₂, whose shell is empty, and in LiCoO₂, whose cobalt has no moment, it is 6.5 eV where HSE06 gives 4.2.", "At each structure's end our DFT code searched for a lower electronic state, with the net spin free. The atoms were held in that search, so it can miss a state that is lower only once they have moved. For the states that count it found none more than 0.03 eV lower.", "At a charge of −3 the defect was also relaxed from the structure and spin that it has in HSE06, which gave no clearly lower state that it holds tightly. Last, this hybrid relaxed the defect straight from each supplied structure. At +3 and +1 that gave the state that counts, whose gain on relaxing is from there.", "As the Fermi level rises through the gap, the defect's charge goes from +3 to +2, then +1, then −1, then −2, then −3. (+3/+2) lies 1.56 eV above the valence-band top and 6.44 eV below the conduction-band bottom. (+2/+1) lies 1.65 eV above the valence-band top and 6.35 eV below the conduction-band bottom. (+1/−1) lies 2.00 eV above the valence-band top and 6.00 eV below the conduction-band bottom. It takes more than one electron at once, but there the charge 0 lies 0.01 eV higher, so near that a negative U isn't shown. (−1/−2) lies 3.10 eV above the valence-band top and 4.89 eV below the conduction-band bottom. (−2/−3) lies 7.63 eV above the valence-band top and 0.36 eV below the conduction-band bottom.", "Counting from the valence-band top, the study from r²SCAN's energies, in HSE06's gap of 6.4 eV, has (+3/0) at 0.41 eV; (0/−1) at 1.45 eV; (−1/−2) at 2.73 eV; (−2/−3) at 6.42 eV. That puts (+3/0) 6.03 eV, (0/−1) 5.00 eV, (−1/−2) 3.71 eV and (−2/−3) 0.03 eV below HSE06's conduction-band bottom.", "At a charge of −1, with four unpaired electrons and 88% of the atoms' spin on one Co, it has 6 O at 2.06 to 2.14 Å, where Zr had 8 O at 2.15 to 2.26 Å (of which 2 O are now 2.63 Å away), and lies 0.3 Å off the site. At a charge of −2, with three unpaired electrons and 95% of the atoms' spin on one Co, it has 7 O at 2.08 to 2.37 Å, where Zr had 8 O at 2.15 to 2.26 Å (of which 1 O is now 2.64 Å away). At a charge of +1, with four unpaired electrons and 87% of the atoms' spin on one Co, it has 6 O at 1.92 to 2.18 Å, where Zr had 8 O at 2.15 to 2.26 Å (of which 2 O are now 2.66 to 2.79 Å away), and lies 0.4 Å off the site, and one O atom has moved 1.0 Å off its site, and two O have formed a bond of 1.42 Å. At a charge of −3, with two unpaired electrons and 72% of the atoms' spin on one Co, it has 7 O at 2.09 to 2.43 Å, where Zr had 8 O at 2.15 to 2.26 Å (of which 1 O is now 2.55 Å away). At a charge of +2, with five unpaired electrons and 69% of the atoms' spin on one Co, it has 7 O at 1.83 to 2.27 Å, where Zr had 8 O at 2.15 to 2.26 Å (of which 1 O is now 2.88 Å away), and lies 0.4 Å off the site, and one O atom has moved 1.4 Å off its site, and two O have formed a bond of 1.28 Å.", "The defect's own relaxation in DD-RSH-CAM gained 0.05 eV at +3, 0.73 eV at +2, 0.15 eV at +1, 1.02 eV at 0, 0.02 eV at −1, 0.05 eV at −2 and 0.58 eV at −3.", "At a charge of −1 the defect can capture an electron from the conduction-band bottom, which frees 4.89 eV. The atoms then move, by 2.3 amu^½ Å in mass-weighted distance, and give 1.18 eV to phonons, so the emission peaks at 3.71 eV. Of that relaxation, 0.40 eV is the correction for the cell's size, mostly for the ions' polarisation beyond it. The motion and its forces are only those within the cell. By the forces that set off that motion, the phonons' mean energy is 81 meV, and so the Huang–Rhys factor is 15. That makes the band 0.73 eV wide at half its height in the cold, and 0.76 eV at 300 K. The two states' parabolas cross 2.9 eV up, which is the classical barrier to capture without light. Any error in DD-RSH-CAM's gap passes into these energies. Stiff modes rule the phonons' mean energy, so the Huang–Rhys factor is a lower bound. This isn't the light of a transition within Co's own d or f shells, which wasn't calculated. This hybrid's light, as it's calculated here, wasn't checked against measurement.", "Where Co has a partly filled d or f shell, its levels are less sure, since its starting structures and spins come mostly from semilocal functionals, and a hybrid too can misplace such a shell.", "The charge +2 is stable by only 0.04 eV, which is within this method's error, so it may not be stable at all. In the study in r²SCAN, the last electron at a charge of −3 is bound hardly more deeply, if at all, than one that traps itself in the perfect crystal, which gains 0.57 eV with its self-interaction avoided. So it may belong or pass to the host, and that charge may not be stable.", "The search can miss holes that are trapped on separate anions, and the hybrid was given a further start for them only where its notes say so, on one choice of atoms. So a state with several holes may lie lower than any here, by some tenths of an eV or more, which would move or add levels on the valence band's side.", "At a charge of +3, some of the holes are in a bond between the host's own O atoms. In DD-RSH-CAM the lowest such bond that we found in the perfect crystal, calculated likewise, has its own level (+2/0) 1.01 eV above the valence-band top. To move two of the defect's holes into one far away would cost 1.11 eV at +3 (by that bond's energy in the first supercell). The perfect crystal wasn't tried with several such bonds, which may attract each other, so a level at which a second one forms may still be the host's.", "No charge more positive than +3 was calculated, though it may reach one, so a level may be missing, and the formation energy too high."]}, "run_times": ["HSE06 single point, with a search for lower states, in our DFT code, 2 runs (96 atoms): 1,209 to 1,405 s each on 8 vCPUs (AMD EPYC, Intel Xeon).", "HSE06 relaxation, with a search for lower states, in our DFT code, 17 runs (96 atoms): 445 to 7,841 s each on 8 vCPUs (AMD EPYC, Intel Xeon).", "HSE06 band edges of the host in our DFT code (12 atoms): 14 s on 16 vCPUs (AMD EPYC).", "HSE06 relaxation of the host's own cell in our DFT code (12 atoms): 37 s on 8 vCPUs (Intel Xeon).", "HSE06 band edges of the host in our DFT code (12 atoms): 145 s on 8 vCPUs (Intel Xeon).", "DD-RSH-CAM single point, with a search for lower states, in our DFT code, 2 runs (96 atoms): 566 to 2,417 s each on 8 vCPUs (AMD EPYC).", "DD-RSH-CAM relaxation, with a search for lower states, in our DFT code, 16 runs (96 atoms): 405 to 18,726 s each on 8 vCPUs (AMD EPYC, Intel Xeon).", "DD-RSH-CAM band edges of the host in our DFT code (12 atoms): 18 s on 16 vCPUs (AMD EPYC).", "DD-RSH-CAM relaxation of the host's own cell in our DFT code (12 atoms): 68 s on 8 vCPUs (AMD EPYC).", "DD-RSH-CAM band edges of the host in our DFT code (12 atoms): 216 s on 8 vCPUs (Intel Xeon).", "HSE06 relaxation, with a search for lower states, in our DFT code (96 atoms): 51 s on one H100.", "DD-RSH-CAM relaxation, with a search for lower states, in our DFT code (96 atoms): 111 s on one H100.", "HSE06 single point of a reference in our DFT code, 2 runs (2 atoms): 41 to 372 s each on 8 vCPUs (AMD EPYC).", "r²SCAN single point, with a search for lower states, in our DFT code, 6 runs (96 atoms): 110 to 301 s each on 8 vCPUs (AMD EPYC, Intel Xeon).", "r²SCAN single point of a reference in our DFT code, 2 runs (2 atoms): 8 to 17 s each on 8 vCPUs (AMD EPYC)."]}